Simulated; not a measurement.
{"formula": "CsCeTeS", "space_group": "P-6m2", "property": "refractive index and optical absorption", "method": {"name": "r²SCAN+rVV10 by independent particles, moved to HSE06's gap, without excitons, local fields, phonons or spin–orbit coupling", "program": "dft", "known_error": "We have no test on magnets, and in our tests on 54 other crystals with direct gaps over 1.2 eV, it missed the refractive index measured below the gap by 3% on average."}, "notes": ["Spin–orbit coupling, which is left out, splits a partly filled f shell, and may change the gap and this spectrum markedly.", "The onsets share the error of HSE06's gap. We have no test on such magnets, and in our tests on 44 magnetic insulators of 3d metals HSE06 missed the measured gap by 0.7 eV on average.", "The remaining notes are on the crystal's structure and ground state.", "r²SCAN leaves the 4f electron of trivalent Ce at the Fermi level, which can make an insulator a metal. A partly filled 4f shell has several states in r²SCAN, and a calculation can end in one that is up to 0.1 eV per atom above the lowest.", "r²SCAN+rVV10 can choose the wrong magnetic order, or give one to a crystal that really has none."], "caution": "Some of these results are doubtful; see the notes after them.", "structure": {"cell": {"a": 4.443, "c": 16.952}, "sites": [["Cs", "1a", 0, 0, 0], ["Cs", "1d", "1/3", "2/3", 0.5], ["Ce", "2i", "2/3", "1/3", 0.2277], ["Te", "2g", 0, 0, 0.3387], ["S", "2h", "1/3", "2/3", 0.1456]], "relaxed_in": "r²SCAN+rVV10", "starting_structure": "a calculated one from the Open Quantum Materials Database"}, "values": {"refractive_index_at_long_wavelengths": 2.22, "electronic_permittivity": 4.91, "refractive_index_at_589_nm": 2.35, "refractive_index_at_589_nm_by_polarisation": {"across c": 2.39, "along c": 2.27}, "birefringence_at_long_wavelengths": 0.073, "birefringence_at_589_nm": 0.113, "abbe_number": null, "onset_of_direct_absorption_at_1_per_μm_eV": 2.33, "onset_above_band_gap_eV": 0.07, "onset_of_direct_absorption_at_10_per_μm_eV": 3.67, "direct_absorption_at_589_nm_per_μm": 0, "efficiency_of_an_ideal_solar_cell_0.5_μm_thick_by_direct_absorption_percent": 10.1}, "ground_state": {"method": "r²SCAN+rVV10", "program": "dft", "energy_above_hull_meV_per_atom": 27, "magnetic_order": "antiferromagnetic", "kind_of_order_is_decided_in_this_method": false}, "notes_on_the_results": {"notes": ["Every transition is moved up by 1.34 eV, which makes the least direct gap 2.26 eV, as in HSE06. That is also its band gap.", "The transition across r²SCAN+rVV10's least direct gap is weak: its Kane energy 2|p|²/m is 0.02 eV, as a mean over polarisations (0.02 across c and 0.01 along c). Several states lie at each end, and the Kane energy is summed over those at one end. The first transition at that point whose mean Kane energy is 1 eV or more lies 1.38 eV higher.", "Some polarisation reaches 1 per μm at 2.31 eV, and at 2.86 eV all of them do, a spread of 0.55 eV. By axis, it is first reached at 2.32 eV across c and 2.86 eV along c. In between, the strongest absorption falls back to 0.75 per μm, at 2.59 eV.", "Up to 9 eV, the mean ε₂, smoothed by 0.1 eV, has peaks of 0.21 at 2.4 eV, 5.6 at 4.7 eV, 8.2 at 7.4 eV and 5.7 at 8.6 eV.", "The mean index rises by 0.0711 from 656 to 486 nm, for an Abbe number of 19.0, which doesn't count, since the crystal absorbs at or near those wavelengths.", "Sunlight (AM1.5G) offers 9.6 mA/cm² above the band gap of 2.26 eV, of which a film 500 nm thick on a mirror, with no reflection at its front, absorbs 5.7. With only the radiative loss of a perfect absorber with that gap, a film's efficiency would be 10.1%. That is as uncertain as the absorption near the edge.", "The shift exceeds the gap that it corrects, so the strength of the absorption near the edge is uncertain. Where that absorption is strong, the index is uncertain too, even at long wavelengths. In a magnet one shift for all transitions is crude, and those within an ion's own shell, which colour many such crystals, are missing. If p, d or f levels of Te form a band edge, spin–orbit coupling mixes them, which can brighten a weak or forbidden transition, though not one that parity forbids, and can shrink the spread between polarisations. r²SCAN+rVV10 misplaces the f levels of Ce, so the transitions from or to them are unreliable.", "The order of its spins splits polarisations that the given structure makes alike, so the spread of the onsets is unsure, and the birefringence may owe something to that order.", "The remaining notes are on the crystal's structure and ground state.", "The magnetic order is undecided, since the states that were compared may fill their orbitals differently.", "Beside the open 4f shell of trivalent Ce, the gap in r²SCAN+rVV10 usually opens at the 4f levels, and one of this size was typically a third of HSE06's in our tests."]}, "run_times": {"this_property": ["HSE06 single point with band energies (16 atoms, 18 k-points, bands at 7 k-points, spin-polarised): 13 min on 32 vCPUs (Intel Xeon).", "r²SCAN+rVV10 single point with independent-particle optics, 2 runs (16 atoms, 80 k-points, spin-polarised): 3.6 min (1 k-point for the optics, 76 empty bands) and 28 min (146 empty bands, k·p interpolation between the k-points) on 16 vCPUs (Intel Xeon).", "Together these used 15 vCPU-hours."]}}